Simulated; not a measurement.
{"formula": "CuGaZrTe3", "space_group": "P2_1/m", "property": "band gap", "method": {"name": "HSE06, without phonons or spin–orbit coupling, but for the values that name the coupling", "program": "dft", "known_error": "In our tests on nine compounds of Cu with an early transition metal, HSE06 was usually too wide, by 0.3 eV on average, and in two such oxides of Ag it was within 0.25."}, "notes": ["HSE06's band edges were sought on its k-mesh, at points where the ground state's bands lie at or near their edges, and where its own levels pointed to a narrower gap. So a place that symmetry doesn't fix is usually taken from those bands, and is only rough.", "The change that spin–orbit coupling makes to the gap is from HSE06 made self-consistent with it.", "Coordinates of k are in the reciprocal axes of the conventional cell."], "caution": "Some of these results are doubtful; see the notes after them.", "values": {"band_gap_eV": 0.21, "gap_type": "indirect", "valence_top_at": "zone-boundary point k = (0.5, 0, −0.5)", "conduction_bottom_at": "near k = (0.29, 0, −0.15)", "least_direct_gap_eV": 0.3, "least_direct_gap_at": "zone-boundary point k = (0.5, 0, −0.5)", "band_gap_with_spin_orbit_eV": 0.16, "least_direct_gap_with_spin_orbit_eV": 0.26}, "structure": {"cell": {"a": 8.662, "b": 4.022, "c": 9.548, "beta": 106.92}, "sites": [["Cu", "2e", 0.0816, 0.25, 0.0907], ["Ga", "2e", 0.2133, 0.25, 0.7479], ["Zr", "2e", 0.692, 0.25, 0.677], ["Te", "2e", 0.0864, 0.25, 0.3642], ["Te", "2e", 0.5615, 0.25, 0.3479], ["Te", "2e", 0.7605, 0.25, 0.9843]], "relaxed_in": "r²SCAN+rVV10", "starting_structure": "a calculated one from the Alexandria database"}, "ground_state": {"method": "r²SCAN+rVV10", "program": "dft", "energy_above_hull_meV_per_atom": 124, "band_gap_eV": 0.06, "band_gap_with_spin_orbit_eV": 0.0, "magnetic_order": "none"}, "notes_on_the_results": {"notes": ["At their nearest, the two edges' k-points lie 0.24 Å⁻¹ apart.", "In so narrow a gap the coupling may have inverted the bands, which this calculation doesn't check.", "The remaining notes are on the crystal's structure and ground state.", "Spin–orbit coupling takes the ground state's density of states at the Fermi level from 0.00 to 0.03 per eV per atom."]}, "run_times": {"this_property": ["HSE06 single point with band energies, 10 runs (12 atoms): from 18 s (12 k-points, bands at 5 k-points) to 45 s (48 k-points, bands at 7 k-points) on 16 vCPUs (AMD EPYC), summing to 4.8 min.", "HSE06 single point, 3 runs (12 atoms): from 14 s (12 k-points) to 30 s (48 k-points) on 16 vCPUs (AMD EPYC), summing to 67 s.", "HSE06+SOC single point with band energies, 4 runs (12 atoms, 30 k-points): from 3.4 min (bands at 3 k-points) to 5.0 min (bands at 13 k-points) on 16 vCPUs (AMD EPYC), summing to 18 min.", "Together these used 6.3 vCPU-hours."]}}